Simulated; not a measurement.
{"material": "amorphous Fe₅₃P₂₀Cr₁₈Zr₉", "nominal_atomic_percent": {"Cr": 18.0, "Fe": 53.0, "P": 20.0, "Zr": 9.0}, "how_its_cells_were_made": "The learned potential PET-OMat-S 1.0 cooled 4 melts of about 100 atoms (starting temperature 1600 to 1800 K) at 18 to 20 K/ps, with its pressure corrected to DFT's, to 45% of their starting temperature, and then to 300 K in a few ps. VASP, in r²SCAN at one k-point, with collinear spin from a ferromagnetic start, then relaxed each glass's atoms and volume at 0 K. So fast a quench leaves more disorder than a real glass has, and the composition may really crystallise or unmix.", "cell": "Number 1 of 3. One cell's values scatter about the glass's.", "atoms_in_the_cell": {"Cr": 18, "Fe": 53, "P": 20, "Zr": 9}, "structure": {"method": "A learned potential's quench, relaxed in r²SCAN by VASP.", "cubic_cell_side_angstrom": 10.998, "positions_angstrom": {"Cr": [[7.02, 7.04, 1.53], [6.75, 10.86, 9.87], [0.9, 6.2, 1.59], [10.83, 7.7, 7.91], [8.87, 3.16, 4.72], [8.14, 8.38, 10.65], [4.07, 4.26, 2.82], [9.83, 4.54, 2.54], [9.12, 6.22, 9.62], [2.79, 5.86, 8.12], [4.06, 6.97, 9.9], [0.96, 0.76, 1.54], [3.71, 3.22, 0.37], [5.92, 2.34, 8.02], [1.16, 9.95, 10.81], [2.0, 5.11, 10.3], [7.54, 8.49, 8.32], [6.2, 2.75, 10.77]], "Fe": [[8.47, 1.93, 10.47], [3.27, 1.75, 2.55], [7.61, 7.0, 3.93], [9.4, 0.35, 1.15], [7.0, 4.77, 2.89], [5.06, 6.48, 3.26], [10.32, 7.05, 3.5], [9.47, 4.97, 7.11], [4.74, 7.75, 1.24], [0.22, 1.0, 7.47], [9.05, 7.23, 6.06], [8.16, 2.66, 2.03], [4.84, 0.77, 0.7], [10.64, 10.4, 3.74], [9.53, 6.83, 1.19], [10.01, 3.24, 8.98], [0.12, 1.13, 9.88], [7.53, 4.18, 9.06], [3.5, 8.35, 4.93], [5.69, 5.0, 0.84], [7.13, 8.87, 5.75], [3.96, 9.74, 10.33], [2.62, 7.28, 2.98], [10.4, 1.95, 3.07], [9.44, 10.44, 9.64], [10.27, 2.76, 0.74], [2.69, 0.91, 10.76], [6.79, 10.72, 7.45], [1.55, 1.06, 4.21], [2.19, 8.4, 8.94], [1.03, 5.33, 3.88], [0.59, 8.71, 2.17], [3.36, 5.76, 1.2], [6.24, 9.69, 1.33], [6.59, 6.32, 9.89], [3.57, 10.78, 4.91], [1.39, 3.78, 1.87], [2.36, 7.88, 0.41], [8.66, 8.83, 2.29], [0.32, 8.32, 5.21], [5.31, 0.49, 3.15], [4.88, 4.63, 9.52], [10.66, 4.9, 10.88], [5.58, 8.93, 3.56], [5.45, 6.32, 7.67], [5.64, 2.61, 2.16], [1.68, 9.9, 6.47], [8.58, 1.18, 8.27], [8.14, 4.59, 0.43], [2.48, 10.93, 8.59], [0.25, 7.44, 10.4], [0.54, 6.09, 6.1], [7.09, 1.56, 5.99]], "P": [[6.71, 2.75, 4.08], [1.75, 9.62, 4.03], [7.07, 0.81, 1.18], [0.41, 9.96, 8.53], [2.22, 3.39, 4.0], [2.14, 7.66, 6.72], [5.52, 7.25, 5.44], [1.38, 2.74, 10.9], [10.08, 9.16, 0.55], [8.34, 3.07, 7.13], [4.51, 1.0, 9.4], [7.72, 6.26, 7.71], [5.85, 8.52, 10.13], [9.74, 5.29, 4.87], [10.14, 1.21, 5.23], [9.05, 8.84, 4.46], [0.55, 4.87, 8.23], [4.49, 4.22, 7.25], [2.39, 1.14, 6.52], [5.76, 10.75, 5.4]], "Zr": [[9.47, 10.13, 6.67], [3.28, 10.01, 2.02], [2.58, 2.81, 8.48], [6.71, 4.84, 5.73], [8.0, 0.25, 3.74], [3.34, 5.65, 5.35], [0.54, 3.29, 5.99], [4.34, 2.39, 5.3], [4.5, 8.89, 7.43]]}}, "density": {"method": "The volume that VASP's r²SCAN gave after the learned potential's quench.", "known_error": "Against 31 measured amorphous metals it was 3% high on average, and its root-mean-square error in a change was 9%.", "g_per_cm3": 6.66}}